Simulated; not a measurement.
{"formula": "Ag2FeBr4", "space_group": "I-42m", "property": "effective masses", "method": {"name": "r²SCAN+U+rVV10 without spin–orbit coupling or phonons, as the bare bands' conductivity masses, averaged over each edge's carriers at 300 K", "program": "The DFT code and BoltzTraP2 26.3.1", "known_error": "We have no test on magnets, whose masses depend strongly on the functional and the U."}, "notes": ["A carrier's mass is the harmonic mean over directions.", "The distance to the next band is the least at one k-point, among the states within 0.1 eV of the edge.", "The moments are held in their order, which a real crystal may have lost at 300 K. Another order, even of nearly the same energy, can halve or double a heavy mass.", "Values are capped at 50 mₑ. A heavier mass is only rough, and the interpolation's noise can make it far too light.", "These masses can depend strongly on the U, and with the same U two codes differed by a quarter in one of our tests. Real carriers in such a crystal may hop as small polarons, which are left out.", "The remaining notes are on the crystal's structure and ground state.", "In our tests on five chlorides and bromides, the gap in r²SCAN with a U was up to 1.5 eV too narrow.", "r²SCAN+U+rVV10 can choose the wrong magnetic order, or give one to a crystal that really has none."], "structure": {"cell": {"a": 5.832, "c": 12.115}, "sites": [["Ag", "4d", 0, 0.5, 0.25], ["Fe", "2a", 0, 0, 0], ["Br", "8i", 0.2526, 0.2526, 0.1091]], "relaxed_in": "r²SCAN+U+rVV10 (U = 2.5 eV on Fe)", "starting_structure": "a calculated one from the Alexandria database"}, "values": {"electron_mass_mₑ": 0.55, "electron_masses_by_direction_mₑ": {"in the ab plane": 0.6, "along c": 0.47}, "electron_density_of_states_mass_mₑ": 0.48, "effective_density_of_conduction_states_at_300_K_per_cm3": 8.4e+18, "distance_to_the_next_conduction_band_of_its_spin_eV": 0.28, "hole_mass_mₑ": 1.9, "hole_masses_by_direction_mₑ": {"in the ab plane": 1.3, "along c": "over 50"}, "hole_density_of_states_mass_mₑ": 2.5, "effective_density_of_valence_states_at_300_K_per_cm3": 1e+20, "distance_to_the_next_valence_band_of_its_spin_eV": 0.39}, "ground_state": {"method": "r²SCAN+U+rVV10", "program": "dft", "energy_above_hull_meV_per_atom": 80, "magnetic_order": "antiferromagnetic"}, "notes_on_the_results": {"notes": ["Holes: 1.27 mₑ in the ab plane and 1900 along c, with a harmonic mean of 1.90. Their density-of-states mass, with all bands and valleys, is 2.53 mₑ. At the edge's own wavevector, the next band of its spin lies 0.46 eV lower. Among the states within 0.1 eV of the edge, that vertical distance falls to about 0.39 eV.", "The magnetic cell is twice as large as the crystal's primitive cell. That folds the bands, so the next band can be the same one, brought from another wavevector."]}, "run_times": {"this_property": ["r²SCAN+U+rVV10 single point with band energies, 6 runs (14 atoms, 100 k-points, spin-polarised): from 26 s (bands at 24 k-points) to 2.1 min (bands at 320 k-points) on 16 vCPUs (Intel Xeon), summing to 7.6 min.", "BoltzTraP2, band interpolation and Boltzmann transport (14 atoms, 8 bands, 195 irreducible k-points): 7 s on 4 vCPUs (AMD EPYC).", "Together these used 2.0 vCPU-hours."]}}